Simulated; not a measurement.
{"formula": "CaNiCoF6", "space_group": "P4_2nm", "property": "surface energy and band edges", "of": {"face": "(1 1 0)", "termination": "2 F, with F at 0.18 Å beneath it as cut"}, "method": {"name": "r²SCAN+U (U = 2.4 eV on Ni and 2.3 eV on Co) on a slab", "program": "dft", "known_error": "Magnets with a gap are untested, and on ten faces of other crystals ionisation energies were on average 0.8 eV too low in r²SCAN and 0.4 eV off in HSE06, and up to 1.7 and 1.1 too low. No slab in those tests had a U."}, "notes": ["The slab was started in the crystal's magnetic order, and no other was tried at the face.", "The band edges are the crystal's own, and leave out the face's states in the gap.", "The moments are sizes, for each element's outermost atoms, however deep those lie. Each is within a sphere whose radius is about 0.4 of its atom's shortest bond, so a change in that bond at the face changes the value by that alone.", "The cut breaks 3.0 Ca–F (2.20 Å), 3.0 Co–F (2.04 Å) and 3.0 Ni–F (2.02 Å) bonds per nm², for the two new faces together.", "The slab is bare and stoichiometric. A learned potential (PET-OMat) chose its cut and starting positions, from which r²SCAN+U relaxed it, with its middle held. A reconstruction may have been missed.", "The remaining notes are on the crystal's structure and ground state.", "In our tests on five chlorides and bromides, the gap in r²SCAN with a U was up to 1.5 eV too narrow. We have tested no fluoride, whose gap may be several eV too narrow.", "r²SCAN+U can choose the wrong magnetic order, or give one to a crystal that really has none."], "caution": "Some of these results are doubtful; see the notes after them.", "values": {"surface_energy_J_per_m2": 0.61, "ionisation_energy_eV": 7.35, "electron_affinity_eV": 3.26, "gap_at_face_eV": 3.08, "filled_surface_states_above_valence_top_eV": 0.41, "empty_surface_states_below_conduction_bottom_eV": 0.6, "tensile_surface_stress_averaged_over_directions_N_per_m": 0.8, "outer_atoms_move_out_from_slab_middle_A": {"F": -0.09}, "moment_within_spheres_of_topmost_atoms_μB": {"Ni": 1.72, "Co": 2.58}, "their_moment_within_spheres_in_the_crystal_μB": {"Ni": 1.75, "Co": 2.65}}, "structure": {"cell": {"a": 4.86, "c": 9.736}, "sites": [["Ca", "2a", 0, 0, 0], ["Ni", "2a", 0, 0, 0.3329], ["Co", "2a", 0, 0, 0.6681], ["F", "4c", 0.1794, 0.1794, 0.4978], ["F", "4c", 0.2036, 0.2036, 0.1806], ["F", "4c", 0.2072, 0.2072, 0.8228]], "relaxed_in": "r²SCAN+U (U = 2.4 eV on Ni and 2.3 eV on Co)", "starting_structure": "a calculated one from the Alexandria database", "slab": {"atoms": 90, "thickness_A": 17.2, "surface_cell": {"a": 6.87, "b": 9.74, "gamma": 90.0}}}, "ground_state": {"method": "r²SCAN+U", "program": "dft", "energy_above_hull_meV_per_atom": 45, "magnetic_order": "ferrimagnetic"}, "notes_on_the_results": {"notes": ["The gap at the face isn't converged with thickness: a thinner slab's is at most 2.66 eV.", "A calculation of the band edges in HSE06 failed.", "The surface stress isn't converged with thickness: a thinner slab gives 0.2 N/m.", "In the slab's middle, the orbitals that have a U started from the crystal's own filling. Near its faces they went on from a thinner slab's, which had started from that too. The free atoms were slightly shaken. Some or all of the outer Co ions ended in another filling than the crystal's. The outer ions' other fillings weren't searched, and one may lie lower."]}, "run_times": {"this_property": ["The learned potential PET-OMat, first guess at the structure, which DFT may not use (18 atoms): 12 s on 4 vCPUs (Intel Xeon).", "The learned potential PET-OMat, screening and relaxations of candidate slabs, 4 runs: from 62 s (at most 96 atoms, 1 face) to 3.7 min (at most 96 atoms, 12 faces) on 16 vCPUs, summing to 8.7 min.", "r²SCAN+U relaxation in a fixed cell, 9 runs (spin-polarised): from 38 s (18 atoms, 75 k-points, 5 steps) to 26 min (90 atoms, 6 k-points, cell with vacuum, 14 steps) on 16 vCPUs, summing to 50 min.", "r²SCAN+U single point, 3 runs (18 atoms, spin-polarised): from 35 s (75 k-points) to 62 s (63 k-points) on 4 vCPUs (Intel Xeon), summing to 2.2 min.", "r²SCAN+U single point, 10 runs (spin-polarised, cell with vacuum): from 27 s (36 atoms, 9 k-points) to 5.3 min (90 atoms, 15 k-points) on 16 vCPUs (Intel Xeon), summing to 21 min.", "r²SCAN+U single point with band energies, 3 runs (spin-polarised, cell with vacuum): from 1.7 min (54 atoms, 25 k-points, bands at 38 k-points) to 16 min (90 atoms, 15 k-points, bands at 22 k-points) on 16 vCPUs, summing to 20 min.", "r²SCAN+U single point with band energies, 2 runs (18 atoms, bands at 1 k-point, spin-polarised): 23 s (32 k-points) and 35 s (75 k-points) on 4 vCPUs (Intel Xeon).", "HSE06 single point with band energies (18 atoms, 32 k-points, bands at 1 k-point, spin-polarised): 79 s on 16 vCPUs (AMD EPYC).", "HSE06 single point, unfinished (54 atoms, 4 k-points, spin-polarised, cell with vacuum): 6.7 h on 16 vCPUs (Intel Xeon).", "HSE06 single point, 2 runs (spin-polarised, cell with vacuum): 19 min (36 atoms, 9 k-points) and 3.5 h (54 atoms, 6 k-points) on 16 vCPUs (Intel Xeon).", "Together these used 195 vCPU-hours.", "These runs were for 3 cuts of its faces together."]}}